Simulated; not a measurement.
{"formula": "La3Pd4Ge4", "space_group": "Immm", "property": "electron–phonon coupling and superconductivity", "method": {"name": "Harmonic phonons and their coupling to the electrons by linear response in r²SCAN, without spin–orbit coupling, and then the isotropic Eliashberg equations, with an assumed μ* of 0.13, the conventional value (arXiv:cond-mat/9604124), which we take at the phonons' root mean square energy", "program": "dft", "known_error": "In our tests on 39 superconductors it gave 0.3 to 5.5 times the measured transition temperature, and typically 1.3 times, on 20 its λ was typically 1.5 times the value inferred from experiment, and a few metals that hardly superconduct, or don't, got transitions of up to 12 K."}, "notes": ["The mesh of phonons stands for a supercell 13 Å wide. The electrons' smearing of 0.4 eV, with which the phonons were calculated, can hide a weak charge-density wave. For the sums over the Fermi surface, the phonons and their coupling were interpolated onto a much denser mesh.", "Spin fluctuations are left out, and if they are strong here they would lower the transition, or remove it.", "Our own script gets the gap at 0 K, which is Δ and not 2Δ, from the isotropic transition by Mitrović's fit, the coherence length from that gap, and the penetration depth from λ and the plasma energy, as means over directions for a crystal without defects."], "caution": "Some of these results are doubtful; see the notes after them.", "values": {"electron_phonon_coupling_lambda": 0.83, "lambda_by_the_element_that_moves": {"La": 0.26, "Pd": 0.33, "Ge": 0.23}, "three_lowest_branches_share_of_lambda_percent": 26, "most_strongly_coupled_share_of_the_zone_that_gives_half_of_lambda_percent": 43, "superconducting_temperature_K": 4.3, "superconducting_temperature_at_other_mu_star_K": {"0.10": 5.5, "0.16": 3.3}, "superconducting_temperature_anisotropic_K": 4.6, "superconducting_temperature_by_mcmillans_formula_K": 4.6, "superconducting_temperature_by_allen_and_dynes_formula_K": 4.8, "superconducting_gap_meV": 0.69, "gap_spread_percent": 54, "london_penetration_depth_nm": 78, "coherence_length_nm": 62, "sommerfeld_coefficient_with_phonon_enhancement_mJ_per_K2_per_mol_of_formula_units": 33, "states_of_both_spins_at_fermi_level_per_eV_per_atom": 0.7, "plasma_energy_eV": 3.4, "root_mean_square_fermi_speed_1e6_m_per_s": 0.37, "coupling_weighted_logarithmic_mean_phonon_energy_meV": 9.6, "coupling_weighted_root_mean_square_phonon_energy_meV": 12, "lambda_times_mean_square_phonon_energy_meV2": 120, "phonon_energy_below_which_half_of_lambda_lies_meV": 9.5, "highest_phonon_energy_meV": 28}, "measured": ["The measured electron–phonon coupling is 0.55, from the critical temperature with μ* = 0.13, by McMillan's formula, on a polycrystal (Kasahara et al., arXiv:0708.0129, 2007).", "The measured superconducting critical temperature is 2.5 K, at the onset of the transition, from the heat capacity, on a polycrystal (Kasahara et al., arXiv:0708.0129, 2007).", "The measured Sommerfeld coefficient is 27 mJ/K² per mole of formula units, below 5 K, by relaxation calorimetry, on a polycrystal (Kasahara et al., arXiv:0708.0129, 2007).", "The coupling isn't measured directly. It is fitted to a tunnelling spectrum, or worked out from the critical temperature with an assumed Coulomb repulsion.", "A measured coefficient includes the enhancement of the electrons' mass by phonons and by spin fluctuations.", "Measured: Sommerfeld coefficient 2.45 mJ/(K² mol of atoms) (below 5 K, by relaxation calorimetry, on a polycrystal).", "Measured: electron–phonon coupling constant 0.48 (polycrystal, by McMillan's formula, McMillan formula from Tc and calorimetric Debye temperature).", "Measured: electron–phonon coupling constant 0.55 (polycrystal, by McMillan's formula, McMillan formula from Tc and calorimetric Debye temperature)."], "structure": {"cell": {"a": 4.252, "b": 4.399, "c": 25.158}, "sites": [["La", "2a", 0, 0, 0], ["La", "4j", 0.5, 0, 0.3518], ["Pd", "4i", 0, 0, 0.2495], ["Pd", "4j", 0.5, 0, 0.0975], ["Ge", "4i", 0, 0, 0.45], ["Ge", "4j", 0.5, 0, 0.1971]], "relaxed_in": "r²SCAN", "starting_structure": "a calculated one from the Materials Project"}, "ground_state": {"method": "r²SCAN", "program": "dft", "energy_above_hull_meV_per_atom": 0, "magnetic_order": "none"}, "notes_on_the_results": {"notes": ["The density of states is averaged over much less than 0.1 eV, and a mean over that range differs from it.", "The anisotropic transition temperature is from equations that let the gap vary over the Fermi surface, and follow the density of states away from the Fermi level. At a quarter of that temperature, the middle 90% of the states at the Fermi level have gaps of 0.48 to 0.86 meV, a spread of 54% of their mean.", "With an eighth of the points on the mesh for the Fermi surface, λ comes out 1% lower, and the transition within 0.1 K. The full mesh's density of states is within 3% of the converged one. The phonons' own mesh wasn't refined. The phonons were calculated directly at none of the wavevectors that would double the primitive cell, so an instability there could be missed."]}, "run_times": {"this_property": ["r²SCAN single point, 2 runs (11 atoms): 12 s (49 k-points) and 32 s (400 k-points) on 4 vCPUs (AMD EPYC).", "r²SCAN relaxation (11 atoms, 200 k-points, 2 steps): 13 s on 16 vCPUs (AMD EPYC).", "r²SCAN DFPT electron–phonon coupling with its ground state, Boltzmann resistivity and Eliashberg equations (11 atoms, 243 k-points, 9-point q-mesh, 4,608-point fine k- and q-mesh): 2.7 h on 60 vCPUs (AMD EPYC).", "Together these used 160 vCPU-hours."]}}